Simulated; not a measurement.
{"formula": "K2C5O9N8", "space_group": "P-1", "property": "effective masses", "method": {"name": "r²SCAN without spin–orbit coupling or phonons, as the bare bands' conductivity masses, averaged over each edge's carriers at 300 K", "program": "The DFT code and BoltzTraP2 26.3.1"}, "notes": ["A carrier's mass is the harmonic mean over directions.", "The distance to the next band is the least at one k-point, among the states within 0.1 eV of the edge.", "A density-of-states mass gives the effective density of states at 300 K, and can lie under the conductivity mass where a band isn't parabolic.", "Values are capped at 50 mₑ. A heavier mass is only rough, and the interpolation's noise can make it far too light.", "Coordinates of k are in the reciprocal axes of the conventional cell.", "The remaining notes are on the crystal's structure and ground state.", "The gap in r²SCAN is typically 20 to 30% too narrow, by our tests."], "caution": "Some of these results are doubtful; see the notes after them.", "structure": {"cell": {"a": 7.305, "b": 7.602, "c": 12.692, "alpha": 96.14, "beta": 95.22, "gamma": 117.52}, "sites": [["K", "2i", 0.0193, 0.1979, 0.3212], ["K", "2i", 0.176, 0.82, 0.0293], ["C", "2i", 0.2843, 0.3479, 0.6369], ["C", "2i", 0.2957, 0.3863, 0.75], ["C", "2i", 0.4139, 0.2926, 0.5764], ["C", "2i", 0.4247, 0.3741, 0.8392], ["C", "2i", 0.4751, 0.8017, 0.5515], ["O", "2i", 0.0433, 0.4266, 0.66], ["O", "2i", 0.0841, 0.4854, 0.8428], ["O", "2i", 0.1425, 0.1037, 0.8701], ["O", "2i", 0.2441, 0.4829, 0.0636], ["O", "2i", 0.2622, 0.989, 0.2681], ["O", "2i", 0.3093, 0.3473, 0.1943], ["O", "2i", 0.3348, 0.7534, 0.4613], ["O", "2i", 0.4306, 0.2129, 0.982], ["O", "2i", 0.4706, 0.9648, 0.81], ["N", "2i", 0.1351, 0.3713, 0.5855], ["N", "2i", 0.148, 0.4385, 0.7655], ["N", "2i", 0.3337, 0.2264, 0.901], ["N", "2i", 0.3637, 0.2237, 0.4686], ["N", "2i", 0.3662, 0.4808, 0.137], ["N", "2i", 0.4076, 0.8506, 0.6389], ["N", "2i", 0.4096, 0.689, 0.3767], ["N", "2i", 0.4529, 0.0562, 0.2713]], "relaxed_in": "r²SCAN", "starting_structure": "a measured one from the Crystallography Open Database"}, "values": {"electron_mass_mₑ": "over 50", "electron_masses_by_direction_mₑ": {"at 7° from b": 30, "along c": "over 50", "normal to the bc plane": "over 50"}, "electron_density_of_states_mass_mₑ": 15, "effective_density_of_conduction_states_at_300_K_per_cm3": 1.5e+21, "conduction_bottom_at": "zone-boundary point k = (0.5, 0, −0.5)", "distance_to_the_next_conduction_band_eV": 0.12, "hole_mass_mₑ": 18, "hole_masses_by_direction_mₑ": {"along b": 6.2, "at 14° from the normal to the bc plane": "over 50", "at 5° from the normal to the ab plane": "over 50"}, "hole_density_of_states_mass_mₑ": 11, "effective_density_of_valence_states_at_300_K_per_cm3": 9.1e+20, "valence_top_at": "zone-boundary point k = (0, 0.5, 0)", "distance_to_the_next_valence_band_eV": 0.07}, "ground_state": {"method": "r²SCAN", "program": "dft", "energy_above_hull_meV_per_atom": 773, "magnetic_order": "none"}, "notes_on_the_results": {"notes": ["Electrons, whose edge lies at the zone-boundary point k = (0.5, 0, −0.5): 30.5 mₑ at 7° from b, 120 along c and 1100 normal to the bc plane, with a harmonic mean of 72. Their density-of-states mass, with all bands and valleys, is 15.3 mₑ. At the edge's own wavevector, the next band lies 0.19 eV higher. Among the states within 0.1 eV of the edge, that vertical distance falls to about 0.12 eV.", "Holes, whose edge lies at the zone-boundary point k = (0, 0.5, 0): 6.15 mₑ along b, 180 at 14° from the normal to the bc plane and 400 at 5° from the normal to the ab plane, with a harmonic mean of 17.6. Their density-of-states mass, with all bands and valleys, is 10.9 mₑ. At the edge's own wavevector, the next band lies 0.16 eV lower. Among the states within 0.1 eV of the edge, that vertical distance falls to about 0.07 eV."], "on_the_method": {"known_error": "We have no test on bands as narrow as its electrons' and holes', whose masses depend strongly on the functional, and whose real carriers often hop as small polarons."}}, "run_times": {"this_property": ["r²SCAN single point with band energies, 4 runs (48 atoms, 18 k-points): from 24 s (bands at 56 k-points) to 72 s (bands at 320 k-points) on 16 vCPUs (AMD EPYC), summing to 3.3 min.", "BoltzTraP2, band interpolation and Boltzmann transport (48 atoms, 11 bands, 121 irreducible k-points): 4 s on 4 vCPUs (Intel Xeon).", "Together these used 53 vCPU-minutes."]}}